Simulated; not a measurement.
{"formula": "SrMg2Ag9", "space_group": "R-3m", "property": "electric field gradients and quadrupole couplings", "method": {"name": "r²SCAN", "program": "dft", "known_error": "In our tests on 74 crystals, 83 quadrupole couplings of various elements lay typically 10% from the measured ones, and within 25% four times in five, though small ones can be far off."}, "notes": ["The gradients are for atoms at rest. Vzz is the tensor's principal value of largest size. A coupling is the size of eQVzz/h, for the isotope's tabulated quadrupole moment Q (Stone, IAEA, INDC(NDS)-0833, 2021). A site's number counts its element's sites in the structure's order."], "caution": "Some of these results are doubtful; see the notes after them.", "values": {"sites": {"Sr": {"Vzz_1e21_V_per_m2": 2.96, "asymmetry": 0.0, "isotope": "87Sr", "quadrupole_coupling_size_MHz": 21.8, "highest_NQR_line_MHz": 3.63}, "Mg": {"Vzz_1e21_V_per_m2": -0.07, "asymmetry": 0.0, "Vzz_axis": "along c", "isotope": "25Mg", "quadrupole_coupling_size_MHz": 0.338, "highest_NQR_line_MHz": 0.101}, "Ag1": {"Vzz_1e21_V_per_m2": -7.11, "asymmetry": 0.0}, "Ag2": {"Vzz_1e21_V_per_m2": -11.1, "asymmetry": 0.0}, "Ag3": {"Vzz_1e21_V_per_m2": -8.3, "asymmetry": 0.47}}}, "structure": {"cell": {"a": 5.594, "c": 27.064}, "sites": [["Sr", "3a", 0, 0, 0], ["Mg", "6c", 0, 0, 0.148], ["Ag", "3b", 0, 0, 0.5], ["Ag", "6c", 0, 0, 0.3337], ["Ag", "18h", 0.1642, 0.8358, 0.247]], "relaxed_in": "r²SCAN", "starting_structure": "a calculated one from the Alexandria database"}, "ground_state": {"method": "r²SCAN", "program": "dft", "energy_above_hull_meV_per_atom": 52, "magnetic_order": "none"}, "notes_on_the_results": {"notes": ["At Mg, a coarser mesh of k-points changes the gradient by 26%.", "At Sr, Ag1, Ag2 and Ag3, a coarser mesh of k-points may change the gradient by up to a quarter, or by 0.04 × 10²¹ V/m² where it is small."]}, "run_times": {"this_property": ["r²SCAN single point with electric field gradients (12 atoms, 864 k-points): 32 s on 16 vCPUs (Intel Xeon).", "r²SCAN single point with electric field gradients (12 atoms, 392 k-points): 55 s on 4 vCPUs (Intel Xeon).", "Together these used 12 vCPU-minutes."]}}